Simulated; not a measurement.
{"material": "amorphous SiO₂/largely crystalline HfO₂ with an oxide layer of Ba", "family": "dipole layers between amorphous silica and largely crystalline hafnia", "design": {"dopant": "Ba", "codopant": null, "share": 50}, "added_cations_1e14_per_cm2": {"Ba": 7.26}, "method": "Learned potentials made this structure. NEP89 quenched the two films, and PET-MAD relaxed them, and then, with every mass set to 25 u, melted the middle of the stack at 5000 K, held it at 3200 K for 4.5 ps, cooled it to 1400 K in 9 ps and then to 100 K, and relaxed it. r²SCAN in our DFT code at 500 eV (PAW, Γ point, dipole correction) then relaxed it for up to 12 steps, towards 0.12 eV/Å. Atoms tagged 0 stayed where the potentials put them, and those tagged 2 moved as one body. The undoped stacks' and crystalline oxides' values were calculated beforehand in our DFT code, with the same PAW files. A threshold shift is the vacuum step of a blank, which is the same stack with a layer of HfO₂, less this stack's. Each film's order is measured by the strongest Bragg peak of its outermost 12 cations, which is 1 in a perfect crystal. With only that many atoms, even a glass has a sizeable peak by chance. They are mostly atoms that are held during the melt, so either film can be less ordered nearer the layer. A cell counts only if a chain of bonds to oxygen joins the silica to the hafnia. By our own rule, a bond is within 1.25 times the sum of two covalent radii, or 3.1 Å for Ag, Cd, Hg, Tl, Pb, Bi and Po. This test wasn't applied to the blank's cells, or to those of the check against measurements.", "check_against_measurements": {"summary": "This method missed its check against measured shifts twice. At first, against the stack with no layer, only three of La, Al, Y, Mg and Sc had the right sign, where four were asked. The blank was brought in after that, and Ti, Ta, Sr and three lanthanides were tried, the last with Y standing in for them in the melt. Differences between layers were then 0.32 V off (root mean square), where 0.25 was allowed and predicting no change gives 0.44. Against the blank, ten of the 11 shifts were too negative, and two of the three measured as positive weren't reproduced. The most negative shift was about twice the largest reported for it, and for the four new elements with negative measured shifts, differences were no better than predicting none. So the check supports a large change's direction, and not its size. Most measured doses are unknown, and two values are inferred from abstracts. The other elements, and the gap, thickness and energy, are unchecked.", "properties": {"threshold shift": {"bar": "missed, with differences between layers 0.32 V off, where 0.25 was allowed and predicting no change gives 0.44, and two of three measured positive shifts not reproduced", "least_change_taken_as_resolved": "0.75 V"}}}, "limits": "There is no silicon channel, gate metal or fixed charge, and the layer was put at the interface by hand. The potentials have no explicit long-range electrostatics. PET-MAD's energies favour large dipoles more than r²SCAN's do, so it probably exaggerates differences between layers. The slab's free faces can set its gap. The melt's height is fixed by an assumed volume for each oxide, which the added thickness mostly repeats.", "zero_of_the_shifts": "The blank only adds HfO₂ to HfO₂, which should shift nothing, yet its vacuum step lies 0.26 ± 0.05 V from that of the stack with no layer, for an unknown cause. So the zero of these shifts is unsure by about that much, and those from the blank were mostly more negative than the measured ones.", "cells": 126, "threshold_shift_V": {"mean": -1.329, "standard_error": 0.079}, "added_thickness_angstrom": {"mean": 3.109, "standard_error": 0.025}, "slab_gap_r2SCAN_plus_HSE06_opening_eV": {"mean": 4.545, "standard_error": 0.048}, "energy_per_cation_from_crystalline_oxide_eV": {"mean": -1.415, "standard_error": 0.032}, "single_cells_shifts_V": [-1.66, -2.17, -3.24, -1.33, -1.18, -0.08, -0.54, -2.45, -0.87, -2.05, -1.96, -4.28, -1.63, -1.46, -0.44, -1.07, -3.0, -1.02, -0.6, -0.57, -0.08, -1.87, -0.63, -2.52, -1.07, -1.07, -1.9, -0.66, -0.59, -1.16, -1.22, -1.58, -1.62, -1.88, -0.19, -2.2, -1.1, -1.26, -0.17, -2.06, -0.55, -1.41, -1.62, -1.8, -1.03, -0.26, -2.13, 0.33, -2.0, 0.17, -1.63, -1.36, -2.24, -0.88, -0.16, -1.89, -2.82, -2.17, -0.85, -2.14, 0.03, -0.68, -0.99, -1.28, -1.48, -2.36, -1.25, -2.5, -1.79, -0.4, -1.61, -0.48, -1.48, -0.67, -1.2, -0.65, -0.68, -2.73, -2.03, -2.47, 0.63, -1.65, -2.98, -0.47, -1.98, -1.9, -0.86, -2.11, 0.07, -1.56, -1.27, -0.61, -0.78, -1.88, 0.12, -3.73, -0.46, -1.9, -1.97, -1.76, -0.33, -1.23, -0.46, -0.96, -1.19, -1.29, -1.05, 0.53, -2.54, -1.76, -1.75, -1.05, -0.51, -0.3, -1.06, -1.88, -2.03, -1.35, -0.4, -2.89, -0.76, -1.42, -2.58, -0.99, 0.07, -1.69], "report": "Means over 126 cells, each ± its standard error. Learned potentials melted, quenched and relaxed them, and r²SCAN relaxed their middles further.\nLeft out: 2 because an atom of the melt reached an outer face.\nThreshold shift from the blank: −1.33 ± 0.08 V. Single cells scatter by 0.89 V, with quartiles of −1.90, −1.27 and −0.65 V.\nThat is a dipole of −0.49 ± 0.03 D for each added cation, counted positive where the hafnia's side is positive.\nFrom the stack with no layer, the shift would be −1.07 ± 0.08 V. The check against measurements didn't settle which zero is better.\nFormal ionic charges on the same atoms, with no electronic screening, would give −1.33 ± 0.32 V from the blank.\nIn 4 of the cells, HSE06 at fixed atoms moves the shift by −0.03 ± 0.02 V. That isn't included.\nNo measured shift was compared for Ba.\nBa: effective coordination number 5.3, with Ba–O bonds of 2.69 Å. Of its oxygens, 51% also bind Si and 56% Hf. Its depths have a standard deviation of 2.2 Å.\nAgainst the stack with no layer, Si–O–Si bridges change by −1.0 ± 0.2 a cell, and oxygens on just one Si by +2.1 ± 0.3. Against the blank, whose HfO₂ itself opens about two bridges, they change by +1.1 ± 0.2 and −1.9 ± 0.3.\nIn 1 of the 126 cells in the mean, cutting 3 bonds or fewer would part the two films. The other 125 have a mean shift of −1.32 ± 0.08 V.\nThe outermost cations' strongest Bragg peak has a median of 1.00 in the hafnia and 0.58 in the silica.\nThickness added to the stack with no layer: +3.11 ± 0.02 Å. The melt was held 3.15 Å taller, by an assumed 43.4 Å³ for each added cation with its oxygen, so this thickness mostly repeats an input.\nGap of the whole slab: 4.54 ± 0.05 eV, against 5.09 in the blank. It is r²SCAN's mean of 3.58 eV, plus the 0.97 eV that HSE06 adds in 4 of the cells.\nIn r²SCAN the highest filled state lies 93% on O, with 23% in the two unmelted outer layers. In r²SCAN the lowest empty state lies 56% on O, 20% on Hf, 13% on Si, 11% on Ba, with 50% in the two unmelted outer layers. A state's shares are as our DFT code divides it among the atoms, and another division would give other shares.\nEnergy to take in a cation from BaO (space group 225, relaxed in r²SCAN in VASP): −1.42 ± 0.03 eV. It includes what the fast quench leaves in the glass.\nr²SCAN's root mean square force on the melted atoms was 0.29 eV/Å before it relaxed them. The largest force left in a cell has a median of 0.10 eV/Å, and is at most 1.94.", "run_times": ["melt and quench of 2 cells with the learned potential PET-MAD, 64 runs (160 atoms): 2,282 to 7,462 s each on 4 vCPUs (AMD EPYC, Intel Xeon).", "r²SCAN relaxation in our DFT code, 126 runs (160 atoms): 100 to 864 s each on 16 vCPUs (AMD EPYC, Intel Xeon).", "HSE06 single point in our DFT code, 4 runs (160 atoms): 441 to 710 s each on 16 vCPUs (AMD EPYC, Intel Xeon)."]}